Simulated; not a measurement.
{"series": "on several surfaces: Zr(NEtMe)₄ binds at X–H and loses NEtMe as HNEtMe", "what_changes": "the surface", "about": "These values are gathered from the members' own records, and the series may have further members that aren't given here. A pair of members is compared in the methods that have both. The methods disagree on it if two put it in opposite orders, each by more than any stated margin, and it's otherwise too close to tell if one is within that margin. Signs are counted likewise. A percentage is null where the mean size is within the margin. Agreement between methods doesn't show that they're right.", "quantities": [{"quantity": "the barrier from the lowest earlier minimum on the surface to the saddle, in eV", "methods_and_checks": ["Plane-wave PAW DFT on slabs in the DFT code, with no zero-point terms. A learned potential proposed the structures, r²SCAN+rVV10 converged them, and any other method is a single point on those. This sort of step missed our check against measurements. Against 4 measured apparent activation energies, of silanes with silica's OH and of water with Al–CH₃, with zero-point terms added, r²SCAN+rVV10 was off by 0.27 eV on average (31% of their mean size), and too low in 2. On the same structures the error was 0.26 eV (30%) in HSE06-D3(BJ), 0.28 eV (33%) in rev-vdW-DF2, 0.48 eV (56%) in RPBE. Of 5 differences over 0.3 eV between those cases, r²SCAN+rVV10 had the right sign in 3, and was off by 0.45 eV (55%) on average. One reference was measured in supercritical CO₂, and one is our slope through two measured rates. No barrier of a metal precursor, or on a nitride, was checked. As a rough test of energies, one molecule's ligand exchanges in r²SCAN+rVV10 released this share of a whole cycle's measured heat, which includes the film's condensation: 72% for Al₂O₃. RPBE has no dispersion term, so can put a state that dispersion binds, as it does a large adsorbed molecule, far too high. The methods' agreement is therefore also counted without it."], "members": [{"member": "amorphous Ta₂O₅ with 4.7 OH per nm²", "note": "A path with no barrier was found."}, {"member": "hydroxylated hexagonal La₂O₃(0001), with 10.0 OH per nm²", "note": "Its own record lists a doubt.", "r²SCAN+rVV10": 0.21, "HSE06-D3(BJ)": 0.21, "rev-vdW-DF2": 0.19, "RPBE": 0.38, "ωB97M-V": 0.34}, {"member": "hydroxylated monoclinic ZrO₂(-111), with 4.5 bridging OH per nm²", "r²SCAN+rVV10": 0.21, "HSE06-D3(BJ)": 0.21, "rev-vdW-DF2": 0.17, "RPBE": 0.28, "ωB97M-V": 0.32}, {"member": "hydroxylated monoclinic ZrO₂(001), with 7.5 bridging OH per nm²", "note": "Its own record lists a doubt. Its largest rise ends at a product far above its lowest.", "r²SCAN+rVV10": 0.04, "HSE06-D3(BJ)": 0.06, "rev-vdW-DF2": 0.02, "RPBE": 0.06, "ωB97M-V": 0.13}, {"member": "hydroxylated α-Al₂O₃(0001), with 15.3 bridging OH per nm²", "note": "Its own record lists a doubt.", "r²SCAN+rVV10": 0.46, "HSE06-D3(BJ)": 0.46, "rev-vdW-DF2": 0.41, "RPBE": 0.4, "ωB97M-V": 0.5}, {"member": "α-cristobalite SiO₂(101) with 4.9 single silanols per nm²", "note": "A path with no barrier was found."}, {"member": "β-Si₃N₄(0001) with 6.0 NH₂ and 6.0 NH per nm²", "note": "Its own record lists a doubt.", "r²SCAN+rVV10": 0.76, "HSE06-D3(BJ)": 0.77, "rev-vdW-DF2": 0.76, "RPBE": 1.06, "ωB97M-V": 0.86}], "agreement": {"margin": 0.03, "all methods but RPBE": {"on_each_member's_sign": {"agree": 4, "disagree": 0, "too_close_to_tell": 1}, "on_each_pair's_order": {"agree": 9, "disagree": 0, "too_close_to_tell": 1}}, "all methods": {"on_each_member's_sign": {"agree": 4, "disagree": 0, "too_close_to_tell": 1}, "on_each_pair's_order": {"agree": 8, "disagree": 0, "too_close_to_tell": 2}}, "HSE06-D3(BJ) against r²SCAN+rVV10": {"on_each_member's_sign": {"agree": 5, "disagree": 0}, "on_each_pair's_order": {"agree": 9, "disagree": 0, "too_close_to_tell": 1}, "mean_difference": 0.006, "mean_absolute_difference_as_percent_of_the_mean_size": 1.8, "mean_absolute_difference_in_changes_between_members_as_percent_of_their_mean_size": 3.0}, "rev-vdW-DF2 against r²SCAN+rVV10": {"on_each_member's_sign": {"agree": 4, "disagree": 0, "too_close_to_tell": 1}, "on_each_pair's_order": {"agree": 9, "disagree": 0, "too_close_to_tell": 1}, "mean_difference": -0.026, "mean_absolute_difference_as_percent_of_the_mean_size": 7.7, "mean_absolute_difference_in_changes_between_members_as_percent_of_their_mean_size": 7.1}, "ωB97M-V against r²SCAN+rVV10": {"on_each_member's_sign": {"agree": 5, "disagree": 0}, "on_each_pair's_order": {"agree": 9, "disagree": 0, "too_close_to_tell": 1}, "mean_difference": 0.094, "mean_absolute_difference_as_percent_of_the_mean_size": 28.0, "mean_absolute_difference_in_changes_between_members_as_percent_of_their_mean_size": 11.8}, "RPBE against r²SCAN+rVV10": {"on_each_member's_sign": {"agree": 5, "disagree": 0}, "on_each_pair's_order": {"agree": 8, "disagree": 0, "too_close_to_tell": 2}, "mean_difference": 0.1, "mean_absolute_difference_as_percent_of_the_mean_size": 36.9, "mean_absolute_difference_in_changes_between_members_as_percent_of_their_mean_size": 51.5}}}, {"quantity": "the largest rise on the whole way from the reactants to the products, any desorption included, in eV", "methods_and_checks": ["Plane-wave PAW DFT on slabs in the DFT code, with no zero-point terms. A learned potential proposed the structures, r²SCAN+rVV10 converged them, and any other method is a single point on those. This sort of step missed our check against measurements. Against 4 measured apparent activation energies, of silanes with silica's OH and of water with Al–CH₃, with zero-point terms added, r²SCAN+rVV10 was off by 0.27 eV on average (31% of their mean size), and too low in 2. On the same structures the error was 0.26 eV (30%) in HSE06-D3(BJ), 0.28 eV (33%) in rev-vdW-DF2, 0.48 eV (56%) in RPBE. Of 5 differences over 0.3 eV between those cases, r²SCAN+rVV10 had the right sign in 3, and was off by 0.45 eV (55%) on average. One reference was measured in supercritical CO₂, and one is our slope through two measured rates. No barrier of a metal precursor, or on a nitride, was checked. As a rough test of energies, one molecule's ligand exchanges in r²SCAN+rVV10 released this share of a whole cycle's measured heat, which includes the film's condensation: 72% for Al₂O₃. RPBE has no dispersion term, so can put a state that dispersion binds, as it does a large adsorbed molecule, far too high. The methods' agreement is therefore also counted without it."], "members": [{"member": "amorphous Ta₂O₅ with 4.7 OH per nm²", "note": "No saddle was found. Its own record lists a doubt. Its largest rise ends at a product far above its lowest. It lies at whichever site of one amorphous patch its own search chose, so a difference from another member can be that of their sites.", "r²SCAN+rVV10": 1.12, "HSE06-D3(BJ)": 0.99, "rev-vdW-DF2": 0.96, "RPBE": 0.0, "ωB97M-V": 1.16}, {"member": "hydroxylated hexagonal La₂O₃(0001), with 10.0 OH per nm²", "note": "Its own record lists a doubt.", "r²SCAN+rVV10": 0.21, "HSE06-D3(BJ)": 0.21, "rev-vdW-DF2": 0.19, "RPBE": 1.58, "ωB97M-V": 0.34}, {"member": "hydroxylated monoclinic ZrO₂(-111), with 4.5 bridging OH per nm²", "r²SCAN+rVV10": 1.42, "HSE06-D3(BJ)": 1.45, "rev-vdW-DF2": 1.23, "RPBE": 1.92, "ωB97M-V": 1.57}, {"member": "hydroxylated monoclinic ZrO₂(001), with 7.5 bridging OH per nm²", "note": "Its own record lists a doubt. Its largest rise ends at a product far above its lowest.", "r²SCAN+rVV10": 1.02, "HSE06-D3(BJ)": 0.91, "rev-vdW-DF2": 0.85, "RPBE": 1.69, "ωB97M-V": 1.1}, {"member": "hydroxylated α-Al₂O₃(0001), with 15.3 bridging OH per nm²", "note": "Its own record lists a doubt.", "r²SCAN+rVV10": 0.46, "HSE06-D3(BJ)": 0.46, "rev-vdW-DF2": 0.41, "RPBE": 2.03, "ωB97M-V": 0.5}, {"member": "α-cristobalite SiO₂(101) with 4.9 single silanols per nm²", "note": "Other bonds changed too, so its value isn't this step's."}, {"member": "β-Si₃N₄(0001) with 6.0 NH₂ and 6.0 NH per nm²", "note": "Its own record lists a doubt.", "r²SCAN+rVV10": 0.76, "HSE06-D3(BJ)": 0.77, "rev-vdW-DF2": 0.76, "RPBE": 2.34, "ωB97M-V": 0.86}], "agreement": {"margin": 0.03, "all methods but RPBE": {"on_each_member's_sign": {"agree": 6, "disagree": 0}, "on_each_pair's_order": {"agree": 15, "disagree": 0}}, "all methods": {"on_each_member's_sign": {"agree": 5, "disagree": 0, "too_close_to_tell": 1}, "on_each_pair's_order": {"agree": 7, "disagree": 8}}, "HSE06-D3(BJ) against r²SCAN+rVV10": {"on_each_member's_sign": {"agree": 6, "disagree": 0}, "on_each_pair's_order": {"agree": 15, "disagree": 0}, "mean_difference": -0.0333, "mean_absolute_difference_as_percent_of_the_mean_size": 5.6, "mean_absolute_difference_in_changes_between_members_as_percent_of_their_mean_size": 14.0}, "rev-vdW-DF2 against r²SCAN+rVV10": {"on_each_member's_sign": {"agree": 6, "disagree": 0}, "on_each_pair's_order": {"agree": 15, "disagree": 0}, "mean_difference": -0.0983, "mean_absolute_difference_as_percent_of_the_mean_size": 11.8, "mean_absolute_difference_in_changes_between_members_as_percent_of_their_mean_size": 18.2}, "ωB97M-V against r²SCAN+rVV10": {"on_each_member's_sign": {"agree": 6, "disagree": 0}, "on_each_pair's_order": {"agree": 15, "disagree": 0}, "mean_difference": 0.09, "mean_absolute_difference_as_percent_of_the_mean_size": 10.8, "mean_absolute_difference_in_changes_between_members_as_percent_of_their_mean_size": 10.1}, "RPBE against r²SCAN+rVV10": {"on_each_member's_sign": {"agree": 5, "disagree": 0, "too_close_to_tell": 1}, "on_each_pair's_order": {"agree": 7, "disagree": 8}, "mean_difference": 0.762, "mean_absolute_difference_as_percent_of_the_mean_size": 136.5, "mean_absolute_difference_in_changes_between_members_as_percent_of_their_mean_size": 210.0}}}, {"quantity": "the saddle's energy from the gas, in eV", "methods_and_checks": ["Plane-wave PAW DFT on slabs in the DFT code, with no zero-point terms. A learned potential proposed the structures, r²SCAN+rVV10 converged them, and any other method is a single point on those. This sort of step missed our check against measurements. Against 4 measured apparent activation energies, of silanes with silica's OH and of water with Al–CH₃, with zero-point terms added, r²SCAN+rVV10 was off by 0.27 eV on average (31% of their mean size), and too low in 2. On the same structures the error was 0.26 eV (30%) in HSE06-D3(BJ), 0.28 eV (33%) in rev-vdW-DF2, 0.48 eV (56%) in RPBE. Of 5 differences over 0.3 eV between those cases, r²SCAN+rVV10 had the right sign in 3, and was off by 0.45 eV (55%) on average. One reference was measured in supercritical CO₂, and one is our slope through two measured rates. No barrier of a metal precursor, or on a nitride, was checked. As a rough test of energies, one molecule's ligand exchanges in r²SCAN+rVV10 released this share of a whole cycle's measured heat, which includes the film's condensation: 72% for Al₂O₃. RPBE has no dispersion term, so can put a state that dispersion binds, as it does a large adsorbed molecule, far too high. The methods' agreement is therefore also counted without it."], "members": [{"member": "amorphous Ta₂O₅ with 4.7 OH per nm²", "note": "A path with no barrier was found."}, {"member": "hydroxylated hexagonal La₂O₃(0001), with 10.0 OH per nm²", "note": "Its own record lists a doubt.", "r²SCAN+rVV10": -1.77, "HSE06-D3(BJ)": -2.0, "rev-vdW-DF2": -1.34, "RPBE": 1.58, "ωB97M-V": -1.73}, {"member": "hydroxylated monoclinic ZrO₂(-111), with 4.5 bridging OH per nm²", "r²SCAN+rVV10": -2.16, "HSE06-D3(BJ)": -2.45, "rev-vdW-DF2": -1.57, "RPBE": 1.92, "ωB97M-V": -2.35}, {"member": "hydroxylated monoclinic ZrO₂(001), with 7.5 bridging OH per nm²", "note": "Its own record lists a doubt. Its largest rise ends at a product far above its lowest.", "r²SCAN+rVV10": -2.3, "HSE06-D3(BJ)": -2.47, "rev-vdW-DF2": -1.81, "RPBE": 1.69, "ωB97M-V": -2.42}, {"member": "hydroxylated α-Al₂O₃(0001), with 15.3 bridging OH per nm²", "note": "Its own record lists a doubt.", "r²SCAN+rVV10": -0.91, "HSE06-D3(BJ)": -1.04, "rev-vdW-DF2": -0.72, "RPBE": 2.03, "ωB97M-V": -0.9}, {"member": "α-cristobalite SiO₂(101) with 4.9 single silanols per nm²", "note": "A path with no barrier was found."}, {"member": "β-Si₃N₄(0001) with 6.0 NH₂ and 6.0 NH per nm²", "note": "Its own record lists a doubt.", "r²SCAN+rVV10": -0.16, "HSE06-D3(BJ)": -0.21, "rev-vdW-DF2": 0.08, "RPBE": 2.34, "ωB97M-V": -0.16}], "agreement": {"margin": 0.03, "all methods but RPBE": {"on_each_member's_sign": {"agree": 4, "disagree": 1}, "on_each_pair's_order": {"agree": 9, "disagree": 0, "too_close_to_tell": 1}}, "all methods": {"on_each_member's_sign": {"agree": 0, "disagree": 5}, "on_each_pair's_order": {"agree": 7, "disagree": 2, "too_close_to_tell": 1}}, "HSE06-D3(BJ) against r²SCAN+rVV10": {"on_each_member's_sign": {"agree": 5, "disagree": 0}, "on_each_pair's_order": {"agree": 9, "disagree": 0, "too_close_to_tell": 1}, "mean_difference": -0.174, "mean_absolute_difference_as_percent_of_the_mean_size": 11.9, "mean_absolute_difference_in_changes_between_members_as_percent_of_their_mean_size": 10.5}, "rev-vdW-DF2 against r²SCAN+rVV10": {"on_each_member's_sign": {"agree": 4, "disagree": 1}, "on_each_pair's_order": {"agree": 10, "disagree": 0}, "mean_difference": 0.388, "mean_absolute_difference_as_percent_of_the_mean_size": 26.6, "mean_absolute_difference_in_changes_between_members_as_percent_of_their_mean_size": 19.0}, "ωB97M-V against r²SCAN+rVV10": {"on_each_member's_sign": {"agree": 5, "disagree": 0}, "on_each_pair's_order": {"agree": 10, "disagree": 0}, "mean_difference": -0.052, "mean_absolute_difference_as_percent_of_the_mean_size": 4.9, "mean_absolute_difference_in_changes_between_members_as_percent_of_their_mean_size": 10.7}, "RPBE against r²SCAN+rVV10": {"on_each_member's_sign": {"agree": 0, "disagree": 5}, "on_each_pair's_order": {"agree": 8, "disagree": 2}, "mean_difference": 3.37, "mean_absolute_difference_as_percent_of_the_mean_size": 231.0, "mean_absolute_difference_in_changes_between_members_as_percent_of_their_mean_size": 76.1}}}, {"quantity": "the reaction energy, in eV", "methods_and_checks": ["Plane-wave PAW DFT on slabs in the DFT code, with no zero-point terms. A learned potential proposed the structures, r²SCAN+rVV10 converged them, and any other method is a single point on those. This sort of step missed our check against measurements. Against 4 measured apparent activation energies, of silanes with silica's OH and of water with Al–CH₃, with zero-point terms added, r²SCAN+rVV10 was off by 0.27 eV on average (31% of their mean size), and too low in 2. On the same structures the error was 0.26 eV (30%) in HSE06-D3(BJ), 0.28 eV (33%) in rev-vdW-DF2, 0.48 eV (56%) in RPBE. Of 5 differences over 0.3 eV between those cases, r²SCAN+rVV10 had the right sign in 3, and was off by 0.45 eV (55%) on average. One reference was measured in supercritical CO₂, and one is our slope through two measured rates. No barrier of a metal precursor, or on a nitride, was checked. As a rough test of energies, one molecule's ligand exchanges in r²SCAN+rVV10 released this share of a whole cycle's measured heat, which includes the film's condensation: 72% for Al₂O₃. RPBE has no dispersion term, so can put a state that dispersion binds, as it does a large adsorbed molecule, far too high. The methods' agreement is therefore also counted without it."], "members": [{"member": "amorphous Ta₂O₅ with 4.7 OH per nm²", "note": "Its own record lists a doubt. Its largest rise ends at a product far above its lowest. It lies at whichever site of one amorphous patch its own search chose, so a difference from another member can be that of their sites.", "r²SCAN+rVV10": -2.36, "HSE06-D3(BJ)": -2.49, "rev-vdW-DF2": -2.16, "RPBE": -0.93, "ωB97M-V": -2.35}, {"member": "hydroxylated hexagonal La₂O₃(0001), with 10.0 OH per nm²", "note": "Its own record lists a doubt.", "r²SCAN+rVV10": -2.48, "HSE06-D3(BJ)": -2.83, "rev-vdW-DF2": -2.2, "RPBE": -0.78, "ωB97M-V": -2.57}, {"member": "hydroxylated monoclinic ZrO₂(-111), with 4.5 bridging OH per nm²", "r²SCAN+rVV10": -3.17, "HSE06-D3(BJ)": -3.57, "rev-vdW-DF2": -2.7, "RPBE": -0.64, "ωB97M-V": -3.39}, {"member": "hydroxylated monoclinic ZrO₂(001), with 7.5 bridging OH per nm²", "note": "Its own record lists a doubt. Its largest rise ends at a product far above its lowest.", "r²SCAN+rVV10": -2.77, "HSE06-D3(BJ)": -3.0, "rev-vdW-DF2": -2.34, "RPBE": -0.08, "ωB97M-V": -3.06}, {"member": "hydroxylated α-Al₂O₃(0001), with 15.3 bridging OH per nm²", "note": "Its own record lists a doubt.", "r²SCAN+rVV10": -2.2, "HSE06-D3(BJ)": -2.43, "rev-vdW-DF2": -1.95, "RPBE": -0.1, "ωB97M-V": -2.4}, {"member": "α-cristobalite SiO₂(101) with 4.9 single silanols per nm²", "note": "Its own record lists a doubt.", "r²SCAN+rVV10": -2.07, "HSE06-D3(BJ)": -2.11, "rev-vdW-DF2": -1.87, "RPBE": -0.71, "ωB97M-V": -2.12}, {"member": "β-Si₃N₄(0001) with 6.0 NH₂ and 6.0 NH per nm²", "note": "Its own record lists a doubt. In RPBE another of its products lies lower.", "r²SCAN+rVV10": -0.74, "HSE06-D3(BJ)": -0.84, "rev-vdW-DF2": -0.55, "RPBE": 0.73, "ωB97M-V": -0.89}], "agreement": {"margin": 0.03, "all methods but RPBE": {"on_each_member's_sign": {"agree": 7, "disagree": 0}, "on_each_pair's_order": {"agree": 20, "disagree": 1}}, "all methods": {"on_each_member's_sign": {"agree": 6, "disagree": 1}, "on_each_pair's_order": {"agree": 11, "disagree": 9, "too_close_to_tell": 1}}, "HSE06-D3(BJ) against r²SCAN+rVV10": {"on_each_member's_sign": {"agree": 7, "disagree": 0}, "on_each_pair's_order": {"agree": 21, "disagree": 0}, "mean_difference": -0.211, "mean_absolute_difference_as_percent_of_the_mean_size": 9.4, "mean_absolute_difference_in_changes_between_members_as_percent_of_their_mean_size": 18.7}, "rev-vdW-DF2 against r²SCAN+rVV10": {"on_each_member's_sign": {"agree": 7, "disagree": 0}, "on_each_pair's_order": {"agree": 21, "disagree": 0}, "mean_difference": 0.289, "mean_absolute_difference_as_percent_of_the_mean_size": 12.8, "mean_absolute_difference_in_changes_between_members_as_percent_of_their_mean_size": 15.4}, "ωB97M-V against r²SCAN+rVV10": {"on_each_member's_sign": {"agree": 7, "disagree": 0}, "on_each_pair's_order": {"agree": 20, "disagree": 1}, "mean_difference": -0.141, "mean_absolute_difference_as_percent_of_the_mean_size": 6.4, "mean_absolute_difference_in_changes_between_members_as_percent_of_their_mean_size": 15.1}, "RPBE against r²SCAN+rVV10": {"on_each_member's_sign": {"agree": 6, "disagree": 1}, "on_each_pair's_order": {"agree": 12, "disagree": 8, "too_close_to_tell": 1}, "mean_difference": 1.9, "mean_absolute_difference_as_percent_of_the_mean_size": 84.1, "mean_absolute_difference_in_changes_between_members_as_percent_of_their_mean_size": 76.0}}}, {"quantity": "the adsorption energy, in eV", "methods_and_checks": ["Plane-wave PAW DFT on slabs in the DFT code, with no zero-point terms. A learned potential proposed the structures, r²SCAN+rVV10 converged them, and any other method is a single point on those. This sort of step missed our check against measurements. Against 4 measured apparent activation energies, of silanes with silica's OH and of water with Al–CH₃, with zero-point terms added, r²SCAN+rVV10 was off by 0.27 eV on average (31% of their mean size), and too low in 2. On the same structures the error was 0.26 eV (30%) in HSE06-D3(BJ), 0.28 eV (33%) in rev-vdW-DF2, 0.48 eV (56%) in RPBE. Of 5 differences over 0.3 eV between those cases, r²SCAN+rVV10 had the right sign in 3, and was off by 0.45 eV (55%) on average. One reference was measured in supercritical CO₂, and one is our slope through two measured rates. No barrier of a metal precursor, or on a nitride, was checked. As a rough test of energies, one molecule's ligand exchanges in r²SCAN+rVV10 released this share of a whole cycle's measured heat, which includes the film's condensation: 72% for Al₂O₃. RPBE has no dispersion term, so can put a state that dispersion binds, as it does a large adsorbed molecule, far too high. The methods' agreement is therefore also counted without it."], "members": [{"member": "hydroxylated hexagonal La₂O₃(0001), with 10.0 OH per nm²", "note": "Its own record lists a doubt.", "r²SCAN+rVV10": -1.98, "HSE06-D3(BJ)": -2.2, "rev-vdW-DF2": -1.54, "RPBE": 1.2, "ωB97M-V": -2.07}, {"member": "hydroxylated monoclinic ZrO₂(-111), with 4.5 bridging OH per nm²", "note": "In its adsorbed state a bond of the surface's own has already changed.", "r²SCAN+rVV10": -2.37, "HSE06-D3(BJ)": -2.66, "rev-vdW-DF2": -1.75, "RPBE": 1.65, "ωB97M-V": -2.67}, {"member": "hydroxylated monoclinic ZrO₂(001), with 7.5 bridging OH per nm²", "note": "Its own record lists a doubt. Its largest rise ends at a product far above its lowest.", "r²SCAN+rVV10": -2.34, "HSE06-D3(BJ)": -2.53, "rev-vdW-DF2": -1.83, "RPBE": 1.64, "ωB97M-V": -2.56}, {"member": "hydroxylated α-Al₂O₃(0001), with 15.3 bridging OH per nm²", "note": "Its own record lists a doubt.", "r²SCAN+rVV10": -1.37, "HSE06-D3(BJ)": -1.5, "rev-vdW-DF2": -1.13, "RPBE": 1.62, "ωB97M-V": -1.4}, {"member": "β-Si₃N₄(0001) with 6.0 NH₂ and 6.0 NH per nm²", "note": "Its own record lists a doubt.", "r²SCAN+rVV10": -0.92, "HSE06-D3(BJ)": -0.98, "rev-vdW-DF2": -0.67, "RPBE": 1.28, "ωB97M-V": -1.01}], "agreement": {"margin": 0.03, "all methods but RPBE": {"on_each_member's_sign": {"agree": 5, "disagree": 0}, "on_each_pair's_order": {"agree": 9, "disagree": 1}}, "all methods": {"on_each_member's_sign": {"agree": 0, "disagree": 5}, "on_each_pair's_order": {"agree": 2, "disagree": 6, "too_close_to_tell": 2}}, "HSE06-D3(BJ) against r²SCAN+rVV10": {"on_each_member's_sign": {"agree": 5, "disagree": 0}, "on_each_pair's_order": {"agree": 9, "disagree": 0, "too_close_to_tell": 1}, "mean_difference": -0.178, "mean_absolute_difference_as_percent_of_the_mean_size": 9.9, "mean_absolute_difference_in_changes_between_members_as_percent_of_their_mean_size": 14.2}, "rev-vdW-DF2 against r²SCAN+rVV10": {"on_each_member's_sign": {"agree": 5, "disagree": 0}, "on_each_pair's_order": {"agree": 9, "disagree": 0, "too_close_to_tell": 1}, "mean_difference": 0.412, "mean_absolute_difference_as_percent_of_the_mean_size": 22.9, "mean_absolute_difference_in_changes_between_members_as_percent_of_their_mean_size": 26.4}, "ωB97M-V against r²SCAN+rVV10": {"on_each_member's_sign": {"agree": 5, "disagree": 0}, "on_each_pair's_order": {"agree": 9, "disagree": 0, "too_close_to_tell": 1}, "mean_difference": -0.146, "mean_absolute_difference_as_percent_of_the_mean_size": 8.1, "mean_absolute_difference_in_changes_between_members_as_percent_of_their_mean_size": 17.3}, "RPBE against r²SCAN+rVV10": {"on_each_member's_sign": {"agree": 0, "disagree": 5}, "on_each_pair's_order": {"agree": 2, "disagree": 5, "too_close_to_tell": 3}, "mean_difference": 3.27, "mean_absolute_difference_as_percent_of_the_mean_size": 182.3, "mean_absolute_difference_in_changes_between_members_as_percent_of_their_mean_size": 119.6}}}]}